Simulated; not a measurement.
{"formula": "La3Ni2In4", "space_group": "C2/m", "property": "Bader charges", "method": {"name": "r²SCAN, with Bader's analysis of the density", "program": "our DFT code", "known_error": "In our tests on over 100 crystals, our DFT code's and VASP's mean charges of an element differed by 0.01 e in the median, and by about 0.3 e at most, in perchlorates, where our DFT code's match a calculation with all the electrons."}, "notes": ["Sites are numbered by element in the order of the structure's list, and are given only where an element's atoms differ by 0.05 e or more.", "A Bader charge is not an oxidation state: in a salt it's usually smaller, and in an alloy it also counts how the atoms share the space.", "Our own script averages the atoms' charges, and gives any maximum of the density on a bond between two like atoms of a non-metal or metalloid to those atoms.", "Electrons between the atoms, as in an electride, count as an atom's unless the density has a maximum there."], "values": {"mean_charges_e": {"La": 1.38, "Ni": -0.84, "In": -0.62}, "charges_of_unlike_sites_e": {"In1": -0.66, "In2": -0.57}, "mean_basin_volumes_Å3": {"La": 24.0, "Ni": 21.8, "In": 27.8}}, "structure": {"cell": {"a": 11.604, "b": 4.591, "c": 9.215, "beta": 112.53}, "sites": [["La", "2a", 0, 0, 0], ["La", "4i", 0.3147, 0, 0.3719], ["Ni", "4i", 0.3947, 0, 0.7263], ["In", "4i", 0.0186, 0, 0.3501], ["In", "4i", 0.2584, 0, 0.9061]], "relaxed_in": "r²SCAN", "starting_structure": "a calculated one from the Alexandria database"}, "ground_state": {"method": "r²SCAN", "program": "our DFT code", "energy_above_hull_meV_per_atom": 62, "magnetic_order": "none"}, "run_times": {"this_property": ["Our DFT code, r²SCAN single point with Bader charges (9 atoms, 480 k-points): 18 s on 16 vCPUs (AMD EPYC)."]}}